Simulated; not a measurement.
{"formula": "Sc4HfSb5", "space_group": "Immm", "property": "relaxed structure and formation energy", "method": {"name": "r²SCAN+rVV10", "program": "dft"}, "notes": ["A learned potential took the relaxation's first steps, and DFT finished it. No distortion of lower symmetry was looked for, except any that an order of spins or orbitals brings, so the crystal may be unstable against one.", "The values with spin–orbit coupling rest on a further run, with no atom moved. All the others leave it out.", "The hull is built from a list of measured and predicted phases of these elements, in the same method. Most of those were relaxed by a learned potential and then loosely by DFT, which in a few left the potential's cell as it was.", "In our tests the cohesive energies of 22 transition metals missed by 0.4 eV per atom on average, and a compound carries its elements' errors in proportion.", "The states at the Fermi level are averaged over about 0.1 eV.", "A label such as Sc1 counts that element's sites, in the structure's order.", "The formation energy is relative to hcp Sc (ferromagnetic in r²SCAN+rVV10, unlike the real metal; the moments lower that metal by about 40 meV per Sc atom), hcp Hf and rhombohedral Sb.", "Our list of phases has no other structure of this formula, so none was compared."], "values": {"formation_energy_eV_per_atom": -1.016, "energy_above_hull_meV_per_atom": 19, "cohesive_energy_eV_per_atom": 4.77, "band_gap_eV": 0.0, "states_at_fermi_level_per_eV_per_atom": 0.25, "unenhanced_sommerfeld_coefficient_mJ_per_K2_per_mol_of_atoms": 0.58, "density_g_per_cm3": 6.47, "volume_Å3_per_atom": 24.83, "magnetic_order": "none", "formation_energy_with_spin_orbit_eV_per_atom": -1.017, "band_gap_with_spin_orbit_eV": 0.0, "states_at_fermi_level_with_spin_orbit_per_eV_per_atom": 0.25, "dimensions_of_bonding": 3, "is_polar": false, "nearest_neighbours_Å": {"Hf–Sb": 2.9, "Sc–Sb": 2.91}, "neighbours": {"Sc1": "6 Sb (4 at 2.92 and 2 at 2.93 Å) [octahedron]", "Sc2": "6 Sb (2 at 2.91, 2 at 2.92 and 2 at 2.93 Å) [octahedron]", "Hf": "6 Sb (4 at 2.90 and 2 at 2.92 Å) [octahedron]", "Sb1": "2 Hf at 2.92 Å and 4 Sc at 2.93 Å", "Sb2": "2 Hf at 2.90 Å and 4 Sc (2 at 2.92 and 2 at 2.93 Å)", "Sb3": "6 Sc (2 at 2.91 and 4 at 2.92 Å) [octahedron]"}, "lowest_mixture_of_other_formulas": [{"formula": "ScSb", "space_group": "Fm-3m", "share_of_atoms": 0.8, "formation_energy_eV_per_atom": -1.13, "structure_is_from": "the Materials Project"}, {"formula": "HfSb", "space_group": "Cmcm", "share_of_atoms": 0.2, "formation_energy_eV_per_atom": -0.651, "structure_is_from": "the Materials Project"}], "energy_above_that_mixture_meV_per_atom": 19}, "structure": {"cell": {"a": 4.121, "b": 5.83, "c": 20.666}, "sites": [["Sc", "4i", 0, 0, 0.1997], ["Sc", "4i", 0, 0, 0.3994], ["Hf", "2a", 0, 0, 0], ["Sb", "2d", 0.5, 0, 0.5], ["Sb", "4j", 0.5, 0, 0.099], ["Sb", "4j", 0.5, 0, 0.2999]], "relaxed_in": "r²SCAN+rVV10", "before_relaxation": {"source": "a calculated one from the Alexandria database", "space_group": "Immm", "cell": {"a": 4.142, "b": 5.861, "c": 20.788}, "sites": [["Sc", "4i", 0, 0, 0.1994], ["Sc", "4i", 0, 0, 0.3994], ["Hf", "2a", 0, 0, 0], ["Sb", "2d", 0.5, 0, 0.5], ["Sb", "4j", 0.5, 0, 0.0991], ["Sb", "4j", 0.5, 0, 0.2999]]}}, "notes_on_the_results": {"notes": ["No lower state came from starting with parallel or opposed spins."], "on_the_method": {"known_error": "On compounds with a large volume per atom in our tests, it missed measured formation enthalpies by 0.06 eV per atom and volumes by 1.7% on average. Its competing phases and elements may have used any of our builds. Put on one zero, their energies agreed within 0.13 meV per atom in nine of ten, but about one magnetic run in fifty ended in another state."}}, "run_times": {"relaxation_and_ground_state": ["The learned potential PET-MAD, first guess at the structure, which DFT may not use (10 atoms): 15 s on 4 vCPUs (AMD EPYC).", "r²SCAN+rVV10 single point, 5 runs (10 atoms): from 13 s (120 k-points, light settings) to 24 s (120 k-points, spin-polarised, light settings) on 4 vCPUs, summing to 1.7 min.", "r²SCAN+rVV10 single point, 5 runs: from 10 s (10 atoms, 392 k-points) to 19 s (20 atoms, 60 k-points, spin-polarised, light settings) on 16 vCPUs (AMD EPYC), summing to 81 s.", "r²SCAN+rVV10 relaxation (10 atoms, 160 k-points, 5 steps): 14 s on 16 vCPUs (AMD EPYC).", "r²SCAN+rVV10 single point with band energies (10 atoms, 240 k-points, bands at 185 k-points): 14 s on 16 vCPUs (AMD EPYC).", "r²SCAN+rVV10 single point with density of states (10 atoms, 100 k-points, 800-point k-mesh for the density of states): 14 s on 16 vCPUs (AMD EPYC).", "r²SCAN+rVV10+SOC single point with density of states (10 atoms, 100 k-points, 800-point k-mesh for the density of states): 44 s on 16 vCPUs (AMD EPYC).", "Together these used 52 vCPU-minutes."]}}